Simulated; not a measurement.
{"formula": "Ba2Ir3Sn5", "space_group": "Ibam", "property": "Mössbauer parameters", "of": {"nucleus": "119Sn"}, "method": {"name": "r²SCAN", "program": "dft", "known_error": "In our tests its isomer shifts missed 27 measured ones by 0.12 mm/s on average, and its splittings were typically a quarter off, and too large for tin(II)."}, "notes": ["The parameters are for atoms at rest. Velocities are for the γ ray of 23.87 keV. The splitting has the sign of eQVzz, for the excited level's tabulated quadrupole moment Q of −132 mb (Stone, IAEA, INDC(NDS)-0833, 2021). A site's number counts its element's sites in the structure's order.", "The isomer shift is against CaSnO₃ or SnO₂, from the density at the nucleus by a straight line that is fitted to the measured shifts of 27 sites. How well it ranks similar crystals hasn't been tested.", "Spin–orbit coupling is left out, which can move the gradients at and beside Ir and Sn. In our tests it moved some heavy elements' by next to nothing, and Bi's in Bi₂Se₃ by over half.", "Where the asymmetry is near 1, the signs and Vzz's axis say little."], "structure": {"cell": {"a": 11.171, "b": 13.365, "c": 6.528}, "sites": [["Ba", "8j", 0.2344, 0.3622, 0], ["Ir", "4a", 0, 0, 0.25], ["Ir", "8j", 0.1092, 0.6345, 0], ["Sn", "4b", 0.5, 0, 0.25], ["Sn", "8g", 0, 0.2343, 0.25], ["Sn", "8j", 0.157, 0.094, 0]], "relaxed_in": "r²SCAN", "starting_structure": "a calculated one from the Alexandria database"}, "values": {"sites": {"Sn1": {"isomer_shift_mm_per_s": 1.74, "quadrupole_splitting_mm_per_s": 0.69, "Vzz_1e21_V_per_m2": -7.42, "asymmetry": 0.91, "Vzz_axis": "along b"}, "Sn2": {"isomer_shift_mm_per_s": 1.96, "quadrupole_splitting_mm_per_s": 1.14, "Vzz_1e21_V_per_m2": -13.5, "asymmetry": 0.38, "Vzz_axis": "at 48° to its shortest bond (to Ir)"}, "Sn3": {"isomer_shift_mm_per_s": 1.88, "quadrupole_splitting_mm_per_s": 1.42, "Vzz_1e21_V_per_m2": -16.6, "asymmetry": 0.48, "Vzz_axis": "at 20° to its shortest bond (to Ir)"}}, "mean_isomer_shift_mm_per_s": 1.88}, "ground_state": {"method": "r²SCAN", "program": "dft", "energy_above_hull_meV_per_atom": 45, "magnetic_order": "none"}, "notes_on_the_results": {"notes": ["By Löwdin's projections, Sn1's valence shell holds 1.37 s and 2.58 p electrons, of which the p orbital along the axis of Vzz holds 0.90 electrons, and the two across it 0.84 each on average; Sn2's valence shell holds 1.38 s and 2.61 p electrons, of which the p orbital along the axis of Vzz holds 0.96 electrons, and the two across it 0.82 each on average; Sn3's valence shell holds 1.36 s and 2.66 p electrons, of which the p orbital along the axis of Vzz holds 0.98 electrons, and the two across it 0.84 each on average. These counts move charge from anions to cations, so they compare only between sites with like neighbours, and to about 0.03 electron. In our tests an imbalance of under 0.2 electron followed the gradient poorly. In a few test crystals an s electron was worth about +3.6 mm/s of shift, and a p electron −0.4."]}, "run_times": {"this_property": ["r²SCAN single point with electric field gradients, 2 runs (20 atoms): 17 s (256 k-points) and 37 s (432 k-points) on 16 vCPUs (AMD EPYC).", "r²SCAN single point (20 atoms, 256 k-points): 49 s on 16 vCPUs (AMD EPYC).", "Together these used 27 vCPU-minutes."]}}